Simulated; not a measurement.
{"material": "CuGa₂ on AlP(001)", "family": "metallic compounds on III–V and II–VI semiconductors", "design": {"semiconductor": "AlP", "face": "(001)", "contact": "CuGa2"}, "name": "CuGa₂ on AlP(001)", "semiconductor": "AlP", "semiconductor_face": "(001)", "contact": "CuGa2", "contact_structure": "relaxed from COD 1524302", "contact_space_group": "P4/mmm", "spin": "none, so any magnetic order is left out", "terminating_element": null, "segregated_element": null, "method": "Periodic cells of alternating semiconductor and contact, each with two interfaces and its own orientation of the contact, which takes the strain. The learned potential PET-MAD chose each cell's endings and arrangement. Our DFT code then relaxed all but the semiconductor's middle in r²SCAN (PAW, 480 eV). A barrier joins r²SCAN's Fermi level to the bulk's HSE06 band edges through the electrostatic potential in that middle, with spin–orbit coupling in the valence edge. It and the interface energy are means of the cell's two interfaces. The interface energy is against the bulk semiconductor and the strained contact, whose strain energy is the learned potential's, at the chemical potentials given, which are in the middle of any range that is left free, and against the pure element for any added atoms. That with no reservoir has each cell at the potentials that favour it least, of those that the two crystals allow. A relaxation has settled once its forces are under 0.12 eV/Å and the next step promises under 0.03 eV, or once they are under 0.35 eV/Å and two steps have gained under 0.03 eV.", "check_against_measurements": {"summary": "This method failed its comparison with measurements on such contacts. Against 47 published barriers of cleanly laid contacts on III–V crystals, nearly all pure metals and two on an antimony-covered face, it was 0.30 eV off (root mean square), and 0.19 eV too low on average. The difference between two contacts on one crystal was 0.22 eV off, which is worse than the 0.17 eV of predicting none, though the difference between two semiconductors under one metal did beat that. These compounds, the ordered alloys and interface energies are unchecked. So these values are this method's, and aren't known to be a real contact's.", "properties": {}}, "notes": ["every interface is clean and at 0 K; the search lets the outer 3 to 4 Å of each crystal mix, which for a reactive metal can take up most or all of the contact, as that may be only 11 Å thick", "the search is short and can miss the lowest arrangement, and the barriers have no image lowering or band bending", "the k-mesh is shifted to leave out the zone's centre, so states at a band's very edge aren't sampled; a negative barrier means that the Fermi level lies in the band, and its size is rough", "VASP supplied the band edges' small steps from the k-mesh to the true extrema, and the spin–orbit shift"], "caution": "Some of these results are doubtful; see the notes after them.", "electron_barrier_eV": 0.87, "hole_barrier_eV": 1.39, "hse06_band_gap_eV": 2.26, "interface_energy_J_per_m2": 0.77, "interface_energy_with_no_reservoir_J_per_m2": 1.23, "values_are": "means over the cells", "cells_without_a_result": 0, "barrier_standard_error_eV": 0.07, "barrier_standard_error_is": "from the difference between a cell's two interfaces", "chemical_potentials_against_the_elements_eV": {"Al": -0.75, "P": -0.75, "Cu": -0.12, "Ga": -0.06}, "cells": [{"contact_face": "(001)", "contact_strains_percent": [2.4, 2.4], "area_angstrom2": 74.9, "formula": "Al40Cu18Ga46P45", "electron_barrier_eV": 0.97, "hole_barrier_eV": 1.29, "interface_energy_J_per_m2": 0.77, "k_mesh": [4, 4, 1], "largest_force_eV_per_angstrom": 0.047, "relaxation_settled": true, "thickest_mixed_layer_angstrom": 0.0, "contact_atoms": 64, "contact_atoms_over_3.6_angstrom_from_the_semiconductors": 54, "structure_from_the_learned_potential": {"lattice_angstrom": [[3.869, 7.738, 0.0], [-7.738, 3.869, 0.0], [0.817, 1.847, 37.803]], "species": ["Ga", "Ga", "Ga", "Ga", "Ga", "Ga", "Ga", "Ga", "Ga", "Ga", "Ga", "Ga", "Ga", "Ga", "P", "P", "P", "P", "P", "Al", "Al", "Al", "Al", "Al", "P", "P", "P", "P", "P", "Al", "Al", "Al", "Al", "Al", "P", "P", "P", "P", "P", "Al", "Al", "Al", "Al", "Al", "P", "P", "P", "P", "P", "Al", "Al", "Al", "Al", "Al", "P", "P", "P", "P", "P", "Al", "Al", "Al", "Al", "Al", "P", "P", "P", "P", "P", "Al", "Al", "Al", "Al", "Al", "P", "P", "P", "P", "P", "Al", "Al", "Al", "Al", "Al", "P", "P", "P", "P", "P", "Al", "Al", "Al", "Al", "Al", "P", "P", "P", "P", "P", "Ga", "Ga", "Ga", "Ga", "Ga", "Ga", "Ga", "Ga", "Ga", "Ga", "Ga", "Ga", "Ga", "Ga", "Cu", "Cu", "Cu", "Cu", "Cu", "Cu", "Cu", "Cu", "Cu", "Ga", "Ga", "Ga", "Ga", "Ga", "Ga", "Ga", "Ga", "Ga", "Ga", "Ga", "Ga", "Ga", "Ga", "Ga", "Ga", "Ga", "Ga", "Cu", "Cu", "Cu", "Cu", "Cu", "Cu", "Cu", "Cu", "Cu"], "cartesian_positions_angstrom": [[-0.08, 5.242, -13.94], [-3.857, 3.96, -13.788], [-6.519, 5.237, -13.884], [-3.893, 10.507, -13.79], [-1.408, 9.079, -13.74], [-1.38, 2.741, -13.773], [1.323, 7.845, -13.73], [-2.58, 6.604, -13.704], [-5.423, 7.745, -13.612], [-0.019, 3.849, -11.745], [-0.105, 7.887, -11.688], [-3.825, 7.626, -11.642], [-6.993, 3.848, -11.56], [-4.476, 3.862, -11.425], [-0.053, 5.849, -10.359], [-3.814, 9.621, -10.311], [0.035, 1.933, -10.314], [-3.857, 1.949, -10.19], [-3.903, 5.789, -10.183], [1.928, 5.82, -8.983], [-1.889, 1.941, -8.908], [-1.927, 5.794, -8.888], [-1.937, 9.626, -8.85], [-5.834, 5.849, -8.848], [1.95, 7.73, -7.569], [-5.819, 3.868, -7.533], [-1.92, 3.863, -7.532], [1.92, 3.926, -7.535], [-1.932, 7.707, -7.496], [0.02, 7.735, -6.157], [-3.873, 3.868, -6.161], [-3.88, 7.742, -6.15], [-0.003, -0.005, -6.155], [0.0, 3.877, -6.146], [0.0, 9.673, -4.788], [-3.869, 5.804, -4.788], [-3.869, 9.673, -4.788], [0.0, 1.935, -4.788], [0.0, 5.804, -4.788], [1.935, 5.804, -3.42], [-1.935, 1.935, -3.42], [-1.935, 5.804, -3.42], [-1.935, 9.673, -3.42], [-5.804, 5.804, -3.42], [1.935, 7.738, -2.052], [-1.935, 3.869, -2.052], [-1.935, 7.738, -2.052], [-5.804, 3.869, -2.052], [1.935, 3.869, -2.052], [-3.869, 7.738, -0.684], [0.0, 0.0, -0.684], [0.0, 3.869, -0.684], [0.0, 7.738, -0.684], [-3.869, 3.869, -0.684], [-3.869, 9.673, 0.684], [0.0, 1.935, 0.684], [0.0, 5.804, 0.684], [-3.869, 1.935, 0.684], [-3.869, 5.804, 0.684], [-1.935, 5.804, 2.052], [-1.935, 9.673, 2.052], [-5.804, 5.804, 2.052], [1.935, 5.804, 2.052], [-1.935, 1.935, 2.052], [-1.935, 7.738, 3.42], [-5.804, 3.869, 3.42], [1.935, 3.869, 3.42], [1.935, 7.738, 3.42], [-1.935, 3.869, 3.42], [0.0, 3.869, 4.788], [0.0, 7.738, 4.788], [-3.869, 3.869, 4.788], [-3.869, 7.738, 4.788], [0.0, 0.0, 4.788], [-0.002, 5.804, 6.164], [-3.869, 1.93, 6.168], [-3.871, 5.804, 6.155], [-3.862, 9.669, 6.15], [-0.005, 1.94, 6.165], [1.947, 5.802, 7.513], [-5.802, 5.816, 7.522], [-1.939, 9.65, 7.532], [-1.943, 5.806, 7.528], [-1.937, 1.937, 7.542], [-5.838, 3.866, 8.866], [-1.94, 3.885, 8.908], [1.926, 7.719, 8.905], [-5.747, 7.755, 8.906], [-1.946, 7.721, 8.943], [-3.922, 3.872, 10.224], [0.044, 3.901, 10.221], [-0.011, -0.002, 10.26], [0.004, 7.691, 10.285], [-3.855, 7.743, 10.357], [-0.02, 1.971, 11.557], [0.012, 9.662, 11.564], [-3.926, 5.745, 11.685], [-0.001, 5.768, 11.694], [-3.821, 9.729, 11.728], [-1.942, 2.537, 12.81], [-1.96, 5.056, 12.934], [-5.921, 5.753, 13.013], [-1.79, 9.762, 13.066], [1.925, 5.828, 13.115], [-5.802, 7.317, 14.997], [-1.843, 8.309, 15.091], [-6.934, 4.478, 15.067], [-4.469, 3.312, 15.109], [0.795, 7.149, 15.142], [-3.058, 5.794, 15.16], [-1.84, 1.873, 15.16], [-0.573, 4.54, 15.254], [-4.432, 9.708, 15.305], [-2.462, 10.369, 16.808], [0.041, 9.1, 16.75], [2.738, 7.786, 16.805], [-3.812, 7.697, 16.684], [-1.103, 6.531, 16.818], [1.35, 5.234, 16.884], [-5.069, 5.26, 16.741], [-2.513, 3.808, 16.767], [0.123, 2.554, 16.727], [-6.964, 4.567, 18.384], [-4.425, 3.287, 18.346], [-1.834, 1.955, 18.337], [-4.398, 9.684, 18.347], [-1.88, 8.421, 18.318], [0.767, 7.198, 18.37], [-5.72, 7.131, 18.333], [-3.107, 5.825, 18.287], [-0.583, 4.511, 18.323], [-6.976, 4.557, 20.89], [-4.437, 3.228, 20.828], [-1.83, 1.913, 20.849], [-4.406, 9.684, 20.841], [-1.852, 8.44, 20.818], [0.77, 7.126, 20.849], [-5.662, 7.076, 20.822], [-3.11, 5.827, 20.804], [-0.606, 4.564, 20.8], [-2.545, 10.342, 22.442], [0.096, 9.07, 22.374], [2.756, 7.717, 22.493], [-3.72, 7.776, 22.449], [-1.219, 6.519, 22.364], [1.368, 5.132, 22.284], [-4.956, 5.153, 22.392], [-2.51, 3.842, 22.413], [0.059, 2.693, 22.348]]}, "structure_relaxed_in_r2scan": {"lattice_angstrom": [[3.869, 7.738, 0.0], [-7.738, 3.869, 0.0], [0.837, 1.796, 38.031]], "species": ["Ga", "Ga", "Ga", "Ga", "Ga", "Ga", "Ga", "Ga", "Ga", "Ga", "Ga", "Ga", "Ga", "Ga", "P", "P", "P", "P", "P", "Al", "Al", "Al", "Al", "Al", "P", "P", "P", "P", "P", "Al", "Al", "Al", "Al", "Al", "P", "P", "P", "P", "P", "Al", "Al", "Al", "Al", "Al", "P", "P", "P", "P", "P", "Al", "Al", "Al", "Al", "Al", "P", "P", "P", "P", "P", "Al", "Al", "Al", "Al", "Al", "P", "P", "P", "P", "P", "Al", "Al", "Al", "Al", "Al", "P", "P", "P", "P", "P", "Al", "Al", "Al", "Al", "Al", "P", "P", "P", "P", "P", "Al", "Al", "Al", "Al", "Al", "P", "P", "P", "P", "P", "Ga", "Ga", "Ga", "Ga", "Ga", "Ga", "Ga", "Ga", "Ga", "Ga", "Ga", "Ga", "Ga", "Ga", "Cu", "Cu", "Cu", "Cu", "Cu", "Cu", "Cu", "Cu", "Cu", "Ga", "Ga", "Ga", "Ga", "Ga", "Ga", "Ga", "Ga", "Ga", "Ga", "Ga", "Ga", "Ga", "Ga", "Ga", "Ga", "Ga", "Ga", "Cu", "Cu", "Cu", "Cu", "Cu", "Cu", "Cu", "Cu", "Cu"], "cartesian_positions_angstrom": [[-0.133, 5.311, -13.962], [-3.843, 4.014, -13.858], [-6.492, 5.287, -13.957], [-3.907, 10.529, -13.819], [-1.383, 9.182, -13.753], [-1.358, 2.751, -13.794], [1.28, 7.877, -13.818], [-2.598, 6.684, -13.752], [-5.451, 7.812, -13.652], [-0.041, 3.857, -11.717], [0.016, 7.869, -11.661], [-3.882, 7.639, -11.628], [-7.035, 3.799, -11.552], [-4.47, 3.855, -11.47], [-0.038, 5.838, -10.338], [-3.817, 9.601, -10.273], [0.024, 1.914, -10.324], [-3.857, 1.953, -10.193], [-3.904, 5.777, -10.204], [1.93, 5.812, -8.956], [-1.888, 1.939, -8.908], [-1.932, 5.79, -8.895], [-1.929, 9.611, -8.846], [-5.839, 5.834, -8.864], [1.95, 7.731, -7.556], [-5.814, 3.861, -7.535], [-1.923, 3.862, -7.528], [1.918, 3.907, -7.529], [-1.929, 7.695, -7.489], [0.021, 7.734, -6.158], [-3.874, 3.868, -6.167], [-3.881, 7.738, -6.155], [0.002, -0.005, -6.16], [-0.002, 3.876, -6.15], [0.0, 9.673, -4.788], [-3.869, 5.804, -4.788], [-3.869, 9.673, -4.788], [0.0, 1.935, -4.788], [0.0, 5.804, -4.788], [1.935, 5.804, -3.42], [-1.935, 1.935, -3.42], [-1.935, 5.804, -3.42], [-1.935, 9.673, -3.42], [-5.804, 5.804, -3.42], [1.935, 7.738, -2.052], [-1.935, 3.869, -2.052], [-1.935, 7.738, -2.052], [-5.804, 3.869, -2.052], [1.935, 3.869, -2.052], [-3.869, 7.738, -0.684], [0.0, 0.0, -0.684], [0.0, 3.869, -0.684], [0.0, 7.738, -0.684], [-3.869, 3.869, -0.684], [-3.869, 9.673, 0.684], [0.0, 1.935, 0.684], [0.0, 5.804, 0.684], [-3.869, 1.935, 0.684], [-3.869, 5.804, 0.684], [-1.935, 5.804, 2.052], [-1.935, 9.673, 2.052], [-5.804, 5.804, 2.052], [1.935, 5.804, 2.052], [-1.935, 1.935, 2.052], [-1.935, 7.738, 3.42], [-5.804, 3.869, 3.42], [1.935, 3.869, 3.42], [1.935, 7.738, 3.42], [-1.935, 3.869, 3.42], [0.0, 3.869, 4.788], [0.0, 7.738, 4.788], [-3.869, 3.869, 4.788], [-3.869, 7.738, 4.788], [0.0, 0.0, 4.788], [-0.011, 5.805, 6.153], [-3.879, 1.931, 6.157], [-3.88, 5.805, 6.148], [-3.873, 9.669, 6.141], [-0.015, 1.939, 6.154], [1.935, 5.807, 7.5], [-5.816, 5.818, 7.509], [-1.951, 9.651, 7.514], [-1.952, 5.804, 7.515], [-1.948, 1.939, 7.528], [-5.86, 3.864, 8.835], [-1.956, 3.882, 8.882], [1.912, 7.724, 8.878], [-5.778, 7.759, 8.875], [-1.955, 7.724, 8.908], [-3.944, 3.865, 10.187], [0.016, 3.907, 10.203], [-0.027, 0.001, 10.235], [-0.011, 7.692, 10.256], [-3.877, 7.744, 10.3], [-0.046, 1.973, 11.537], [0.003, 9.664, 11.533], [-3.965, 5.754, 11.605], [-0.039, 5.778, 11.664], [-3.843, 9.715, 11.675], [-1.96, 2.54, 12.803], [-2.035, 5.102, 12.877], [-5.929, 5.786, 12.962], [-1.816, 9.692, 13.002], [1.911, 5.871, 13.037], [-5.726, 7.305, 15.013], [-1.831, 8.341, 15.113], [-6.902, 4.487, 15.056], [-4.403, 3.272, 15.093], [0.8, 7.124, 15.104], [-3.048, 5.804, 15.142], [-1.828, 1.884, 15.184], [-0.523, 4.516, 15.295], [-4.392, 9.752, 15.283], [-2.364, 10.368, 16.876], [0.068, 9.076, 16.837], [2.622, 7.773, 16.876], [-3.779, 7.717, 16.76], [-1.11, 6.504, 16.88], [1.437, 5.24, 16.968], [-5.078, 5.215, 16.817], [-2.452, 3.858, 16.85], [0.181, 2.516, 16.804], [-7.008, 4.5, 18.444], [-4.351, 3.3, 18.442], [-1.814, 1.971, 18.416], [-4.326, 9.712, 18.407], [-1.853, 8.399, 18.442], [0.748, 7.17, 18.497], [-5.653, 7.122, 18.435], [-3.099, 5.826, 18.366], [-0.52, 4.492, 18.397], [-6.967, 4.551, 20.958], [-4.45, 3.249, 20.911], [-1.792, 1.907, 20.956], [-4.389, 9.679, 20.909], [-1.78, 8.39, 20.96], [0.761, 7.195, 20.972], [-5.628, 7.115, 20.938], [-3.117, 5.848, 20.907], [-0.568, 4.478, 20.866], [-2.514, 10.323, 22.532], [0.103, 9.157, 22.499], [2.766, 7.678, 22.612], [-3.669, 7.8, 22.574], [-1.167, 6.365, 22.454], [1.376, 5.192, 22.387], [-4.989, 5.18, 22.477], [-2.507, 3.858, 22.517], [0.121, 2.639, 22.475]]}}, {"contact_face": "(001)", "contact_strains_percent": [-2.8, -2.8], "area_angstrom2": 59.9, "formula": "Al32Cu16Ga40P36", "electron_barrier_eV": 0.89, "hole_barrier_eV": 1.37, "interface_energy_J_per_m2": 0.71, "rough_electron_barriers_at_the_semiconductors_upper_and_lower_faces_from_the_field_in_its_middle_eV": [1.15, 0.63], "k_mesh": [4, 4, 1], "largest_force_eV_per_angstrom": 0.066, "relaxation_settled": true, "thickest_mixed_layer_angstrom": 0.0, "contact_atoms": 56, "contact_atoms_over_3.6_angstrom_from_the_semiconductors": 48, "structure_from_the_learned_potential": {"lattice_angstrom": [[7.738, 0.0, 0.0], [0.0, 7.738, 0.0], [-3.797, 0.995, 38.435]], "species": ["Ga", "Ga", "Ga", "Ga", "Ga", "Ga", "Ga", "Ga", "Ga", "Ga", "Ga", "Ga", "P", "P", "P", "P", "Al", "Al", "Al", "Al", "P", "P", "P", "P", "Al", "Al", "Al", "Al", "P", "P", "P", "P", "Al", "Al", "Al", "Al", "P", "P", "P", "P", "Al", "Al", "Al", "Al", "P", "P", "P", "P", "Al", "Al", "Al", "Al", "P", "P", "P", "P", "Al", "Al", "Al", "Al", "P", "P", "P", "P", "Al", "Al", "Al", "Al", "P", "P", "P", "P", "Al", "Al", "Al", "Al", "P", "P", "P", "P", "Ga", "Ga", "Ga", "Ga", "Ga", "Ga", "Ga", "Ga", "Ga", "Ga", "Ga", "Ga", "Cu", "Cu", "Cu", "Cu", "Cu", "Cu", "Cu", "Cu", "Ga", "Ga", "Ga", "Ga", "Ga", "Ga", "Ga", "Ga", "Ga", "Ga", "Ga", "Ga", "Ga", "Ga", "Ga", "Ga", "Cu", "Cu", "Cu", "Cu", "Cu", "Cu", "Cu", "Cu"], "cartesian_positions_angstrom": [[3.68, 6.678, -13.891], [7.549, 2.808, -13.891], [3.68, 2.808, -13.891], [7.55, 6.678, -13.891], [1.78, 4.745, -13.628], [1.78, 0.876, -13.628], [5.649, 4.745, -13.628], [5.65, 0.876, -13.628], [3.9, 3.938, -11.682], [0.03, 3.938, -11.682], [0.03, 0.069, -11.682], [3.9, 0.069, -11.682], [3.87, 5.846, -10.27], [0.0, 5.846, -10.27], [0.0, 1.976, -10.27], [3.87, 1.976, -10.27], [1.935, 5.801, -8.887], [5.804, 5.801, -8.888], [5.804, 1.932, -8.888], [1.935, 1.932, -8.888], [1.935, 3.867, -7.533], [5.805, 7.736, -7.533], [5.805, 3.867, -7.533], [1.936, 7.736, -7.533], [3.87, 3.869, -6.149], [3.87, 0.0, -6.149], [0.001, 3.869, -6.149], [0.001, 0.0, -6.15], [3.869, 5.804, -4.788], [3.869, 1.935, -4.788], [0.0, 5.804, -4.788], [0.0, 1.935, -4.788], [5.804, 1.935, -3.42], [5.804, 5.804, -3.42], [1.935, 1.935, -3.42], [1.935, 5.804, -3.42], [5.804, 3.869, -2.052], [5.804, 0.0, -2.052], [1.935, 3.869, -2.052], [1.935, 0.0, -2.052], [0.0, 0.0, -0.684], [0.0, 3.869, -0.684], [3.869, 0.0, -0.684], [3.869, 3.869, -0.684], [0.0, 1.935, 0.684], [0.0, 5.804, 0.684], [3.869, 1.935, 0.684], [3.869, 5.804, 0.684], [1.935, 5.804, 2.052], [1.935, 1.935, 2.052], [5.804, 5.804, 2.052], [5.804, 1.935, 2.052], [1.935, 0.0, 3.42], [1.935, 3.869, 3.42], [5.804, 0.0, 3.42], [5.804, 3.869, 3.42], [3.869, 3.869, 4.788], [3.869, 0.0, 4.788], [7.738, 3.869, 4.788], [7.738, 0.0, 4.788], [3.871, 5.795, 6.156], [3.871, 1.943, 6.157], [7.74, 5.795, 6.155], [7.74, 1.943, 6.157], [1.936, 5.788, 7.531], [5.806, 5.787, 7.53], [1.937, 1.95, 7.533], [5.806, 1.95, 7.532], [5.805, 7.736, 8.859], [1.936, 7.736, 8.859], [5.808, 3.869, 8.942], [1.939, 3.869, 8.942], [7.74, 7.738, 10.217], [3.871, 7.738, 10.217], [3.875, 3.87, 10.335], [7.744, 3.87, 10.335], [3.878, 5.843, 11.644], [0.009, 5.843, 11.644], [3.874, 1.895, 11.644], [7.743, 1.895, 11.644], [5.818, 6.466, 12.878], [1.949, 6.466, 12.878], [1.943, 1.277, 12.874], [5.812, 1.277, 12.874], [1.805, 5.712, 15.256], [5.675, 5.712, 15.256], [1.805, 1.995, 15.26], [5.674, 1.995, 15.26], [7.607, 7.722, 15.275], [3.738, 7.722, 15.276], [3.743, 3.855, 15.368], [7.612, 3.855, 15.369], [1.818, 3.857, 17.107], [7.615, 1.908, 17.061], [1.817, 7.726, 17.027], [7.616, 5.806, 17.062], [5.687, 3.857, 17.107], [3.746, 1.908, 17.061], [5.686, 7.726, 17.028], [3.746, 5.806, 17.062], [3.752, 3.855, 18.736], [1.815, 1.903, 18.731], [3.751, 7.725, 18.719], [1.816, 5.81, 18.731], [7.621, 3.855, 18.736], [5.684, 1.903, 18.731], [7.62, 7.725, 18.719], [5.685, 5.81, 18.731], [3.754, 3.852, 21.227], [1.822, 1.939, 21.238], [3.755, 7.721, 21.222], [1.822, 5.809, 21.239], [7.623, 3.852, 21.227], [5.691, 1.939, 21.238], [7.624, 7.721, 21.222], [5.691, 5.809, 21.239], [1.814, 3.889, 22.928], [7.628, 1.892, 22.896], [1.815, 7.758, 22.927], [7.628, 5.762, 22.896], [5.684, 3.889, 22.928], [3.759, 1.892, 22.896], [5.684, 7.758, 22.927], [3.759, 5.762, 22.896]]}, "structure_relaxed_in_r2scan": {"lattice_angstrom": [[7.738, 0.0, 0.0], [0.0, 7.738, 0.0], [-3.815, 1.077, 38.427]], "species": ["Ga", "Ga", "Ga", "Ga", "Ga", "Ga", "Ga", "Ga", "Ga", "Ga", "Ga", "Ga", "P", "P", "P", "P", "Al", "Al", "Al", "Al", "P", "P", "P", "P", "Al", "Al", "Al", "Al", "P", "P", "P", "P", "Al", "Al", "Al", "Al", "P", "P", "P", "P", "Al", "Al", "Al", "Al", "P", "P", "P", "P", "Al", "Al", "Al", "Al", "P", "P", "P", "P", "Al", "Al", "Al", "Al", "P", "P", "P", "P", "Al", "Al", "Al", "Al", "P", "P", "P", "P", "Al", "Al", "Al", "Al", "P", "P", "P", "P", "Ga", "Ga", "Ga", "Ga", "Ga", "Ga", "Ga", "Ga", "Ga", "Ga", "Ga", "Ga", "Cu", "Cu", "Cu", "Cu", "Cu", "Cu", "Cu", "Cu", "Ga", "Ga", "Ga", "Ga", "Ga", "Ga", "Ga", "Ga", "Ga", "Ga", "Ga", "Ga", "Ga", "Ga", "Ga", "Ga", "Cu", "Cu", "Cu", "Cu", "Cu", "Cu", "Cu", "Cu"], "cartesian_positions_angstrom": [[3.704, 6.604, -13.893], [7.574, 2.728, -13.882], [3.704, 2.728, -13.882], [7.573, 6.604, -13.893], [1.812, 4.668, -13.612], [1.809, 0.809, -13.619], [5.681, 4.668, -13.612], [5.678, 0.809, -13.619], [3.88, 3.966, -11.703], [0.01, 3.966, -11.703], [0.006, 0.105, -11.706], [3.876, 0.105, -11.706], [3.861, 5.871, -10.286], [-0.008, 5.871, -10.286], [-0.006, 2.0, -10.279], [3.863, 2.0, -10.279], [1.928, 5.819, -8.907], [5.797, 5.819, -8.907], [5.798, 1.948, -8.902], [1.929, 1.948, -8.902], [1.932, 3.883, -7.538], [5.802, 7.75, -7.536], [5.802, 3.883, -7.538], [1.932, 7.75, -7.536], [3.868, 3.872, -6.16], [3.868, 0.001, -6.159], [-0.002, 3.872, -6.16], [-0.002, 0.001, -6.159], [3.869, 5.804, -4.788], [3.869, 1.935, -4.788], [0.0, 5.804, -4.788], [0.0, 1.935, -4.788], [5.804, 1.935, -3.42], [5.804, 5.804, -3.42], [1.935, 1.935, -3.42], [1.935, 5.804, -3.42], [5.804, 3.869, -2.052], [5.804, 0.0, -2.052], [1.935, 3.869, -2.052], [1.935, 0.0, -2.052], [0.0, 0.0, -0.684], [0.0, 3.869, -0.684], [3.869, 0.0, -0.684], [3.869, 3.869, -0.684], [0.0, 1.935, 0.684], [0.0, 5.804, 0.684], [3.869, 1.935, 0.684], [3.869, 5.804, 0.684], [1.935, 5.804, 2.052], [1.935, 1.935, 2.052], [5.804, 5.804, 2.052], [5.804, 1.935, 2.052], [1.935, 0.0, 3.42], [1.935, 3.869, 3.42], [5.804, 0.0, 3.42], [5.804, 3.869, 3.42], [3.869, 3.869, 4.788], [3.869, 0.0, 4.788], [7.738, 3.869, 4.788], [7.738, 0.0, 4.788], [3.868, 5.793, 6.158], [3.867, 1.939, 6.158], [7.737, 5.793, 6.158], [7.736, 1.939, 6.158], [1.933, 5.778, 7.536], [5.803, 5.778, 7.536], [1.932, 1.938, 7.536], [5.801, 1.938, 7.536], [5.798, 7.725, 8.867], [1.929, 7.725, 8.867], [5.803, 3.855, 8.946], [1.934, 3.855, 8.946], [7.732, 7.722, 10.23], [3.862, 7.722, 10.23], [3.869, 3.85, 10.338], [7.738, 3.85, 10.338], [3.862, 5.82, 11.657], [-0.007, 5.82, 11.657], [3.869, 1.876, 11.664], [7.738, 1.876, 11.664], [5.799, 6.412, 12.899], [1.93, 6.412, 12.899], [1.937, 1.288, 12.917], [5.806, 1.288, 12.917], [1.81, 5.742, 15.288], [5.679, 5.742, 15.288], [1.807, 1.995, 15.294], [5.676, 1.995, 15.294], [7.609, 7.744, 15.347], [3.74, 7.744, 15.347], [3.743, 3.864, 15.256], [7.613, 3.864, 15.256], [1.824, 3.855, 17.093], [7.618, 1.938, 17.053], [1.822, 7.722, 17.057], [7.62, 5.795, 17.042], [5.693, 3.855, 17.093], [3.749, 1.938, 17.053], [5.691, 7.722, 17.057], [3.75, 5.795, 17.042], [3.756, 3.858, 18.724], [1.817, 1.911, 18.736], [3.756, 7.726, 18.713], [1.819, 5.779, 18.74], [7.625, 3.858, 18.724], [5.687, 1.911, 18.736], [7.625, 7.726, 18.713], [5.688, 5.779, 18.74], [3.753, 3.874, 21.221], [1.824, 1.973, 21.219], [3.756, 7.73, 21.215], [1.826, 5.838, 21.228], [7.622, 3.874, 21.221], [5.694, 1.973, 21.219], [7.625, 7.73, 21.215], [5.695, 5.838, 21.228], [1.816, 3.922, 22.928], [7.633, 1.902, 22.873], [1.817, 7.798, 22.924], [7.634, 5.771, 22.883], [5.685, 3.922, 22.928], [3.764, 1.902, 22.873], [5.686, 7.798, 22.924], [3.765, 5.771, 22.883]]}}, {"contact_face": "(001)", "contact_strains_percent": [-2.8, -2.8], "area_angstrom2": 74.9, "formula": "Al40Cu20Ga55P45", "electron_barrier_eV": 0.9, "hole_barrier_eV": 1.36, "interface_energy_J_per_m2": 0.75, "k_mesh": [4, 4, 1], "largest_force_eV_per_angstrom": 0.051, "relaxation_settled": true, "thickest_mixed_layer_angstrom": 0.0, "contact_atoms": 75, "contact_atoms_over_3.6_angstrom_from_the_semiconductors": 65, "structure_from_the_learned_potential": {"lattice_angstrom": [[3.869, 7.738, 0.0], [-7.738, 3.869, 0.0], [0.177, 1.212, 39.945]], "species": ["Ga", "Ga", "Ga", "Ga", "Ga", "Ga", "Ga", "Ga", "Ga", "Ga", "Ga", "Ga", "Ga", "Ga", "Ga", "P", "P", "P", "P", "P", "Al", "Al", "Al", "Al", "Al", "P", "P", "P", "P", "P", "Al", "Al", "Al", "Al", "Al", "P", "P", "P", "P", "P", "Al", "Al", "Al", "Al", "Al", "P", "P", "P", "P", "P", "Al", "Al", "Al", "Al", "Al", "P", "P", "P", "P", "P", "Al", "Al", "Al", "Al", "Al", "P", "P", "P", "P", "P", "Al", "Al", "Al", "Al", "Al", "P", "P", "P", "P", "P", "Al", "Al", "Al", "Al", "Al", "P", "P", "P", "P", "P", "Al", "Al", "Al", "Al", "Al", "P", "P", "P", "P", "P", "Ga", "Ga", "Ga", "Ga", "Ga", "Ga", "Ga", "Ga", "Ga", "Ga", "Ga", "Ga", "Ga", "Ga", "Ga", "Ga", "Ga", "Ga", "Ga", "Ga", "Cu", "Cu", "Cu", "Cu", "Cu", "Cu", "Cu", "Cu", "Cu", "Cu", "Ga", "Ga", "Ga", "Ga", "Ga", "Ga", "Ga", "Ga", "Ga", "Ga", "Ga", "Ga", "Ga", "Ga", "Ga", "Ga", "Ga", "Ga", "Ga", "Ga", "Cu", "Cu", "Cu", "Cu", "Cu", "Cu", "Cu", "Cu", "Cu", "Cu"], "cartesian_positions_angstrom": [[0.002, 3.883, -13.891], [-0.383, 1.11, -13.88], [0.375, 6.657, -13.884], [0.724, 9.273, -13.911], [-4.592, 10.104, -13.912], [-1.936, 9.687, -13.885], [-5.076, 7.408, -13.78], [-2.659, 4.229, -13.772], [-2.304, 7.081, -13.705], [-5.436, 4.552, -13.709], [-3.805, 7.677, -11.662], [-3.956, 3.932, -11.666], [0.7, 7.748, -11.574], [3.166, 7.728, -11.57], [-0.004, 3.874, -11.497], [-3.882, 1.959, -10.337], [-3.852, 9.65, -10.334], [0.007, 5.831, -10.243], [-0.005, 1.913, -10.247], [-3.869, 5.804, -10.228], [-1.933, 9.672, -8.942], [1.969, 5.758, -8.897], [-1.964, 1.982, -8.9], [-5.808, 5.794, -8.868], [-1.93, 5.814, -8.868], [1.934, 7.74, -7.569], [-5.807, 3.849, -7.538], [-1.93, 7.761, -7.538], [-5.801, 7.723, -7.507], [-1.938, 3.885, -7.508], [0.01, 7.739, -6.163], [-3.877, 3.87, -6.147], [-3.86, 7.739, -6.147], [-0.01, 0.001, -6.164], [-0.0, 3.87, -6.142], [0.0, 9.673, -4.788], [-3.869, 5.804, -4.788], [-3.869, 9.673, -4.788], [0.0, 1.935, -4.788], [0.0, 5.804, -4.788], [1.935, 5.804, -3.42], [-1.935, 1.935, -3.42], [-1.935, 5.804, -3.42], [-1.935, 9.673, -3.42], [-5.804, 5.804, -3.42], [1.935, 7.738, -2.052], [-1.935, 3.869, -2.052], [-1.935, 7.738, -2.052], [-5.804, 3.869, -2.052], [1.935, 3.869, -2.052], [-3.869, 7.738, -0.684], [0.0, 0.0, -0.684], [0.0, 3.869, -0.684], [0.0, 7.738, -0.684], [-3.869, 3.869, -0.684], [-3.869, 9.673, 0.684], [0.0, 1.935, 0.684], [0.0, 5.804, 0.684], [-3.869, 1.935, 0.684], [-3.869, 5.804, 0.684], [-1.935, 5.804, 2.052], [-1.935, 9.673, 2.052], [-5.804, 5.804, 2.052], [1.935, 5.804, 2.052], [-1.935, 1.935, 2.052], [-1.935, 7.738, 3.42], [-5.804, 3.869, 3.42], [1.935, 3.869, 3.42], [1.935, 7.738, 3.42], [-1.935, 3.869, 3.42], [0.0, 3.869, 4.788], [0.0, 7.738, 4.788], [-3.869, 3.869, 4.788], [-3.869, 7.738, 4.788], [0.0, 0.0, 4.788], [0.005, 5.802, 6.162], [-3.878, 1.932, 6.161], [-3.867, 5.804, 6.153], [-3.864, 9.675, 6.161], [-0.002, 1.936, 6.162], [-5.8, 5.795, 7.519], [-1.934, 5.811, 7.521], [-1.944, 1.938, 7.524], [1.944, 5.802, 7.528], [-1.937, 9.672, 7.54], [-5.779, 7.724, 8.89], [-1.959, 3.881, 8.892], [1.931, 7.742, 8.901], [-5.796, 3.872, 8.914], [-1.939, 7.733, 8.916], [0.0, 3.868, 10.203], [-3.871, 11.596, 10.259], [0.001, 7.759, 10.271], [-3.866, 7.693, 10.297], [-3.872, 3.906, 10.3], [0.005, 5.778, 11.578], [-0.008, 1.959, 11.581], [-3.863, 9.64, 11.621], [-3.86, 1.972, 11.65], [-3.875, 5.795, 11.77], [1.917, 5.799, 12.956], [-1.9, 1.925, 12.991], [-1.938, 9.671, 13.017], [-1.841, 5.788, 13.053], [-5.906, 5.822, 13.063], [2.029, 7.714, 14.509], [-1.613, 7.739, 14.563], [-6.249, 3.865, 14.606], [1.624, 3.935, 14.708], [-1.629, 3.821, 14.76], [-5.22, 5.86, 16.633], [0.494, 7.787, 16.578], [-2.598, 5.478, 16.697], [3.343, 7.469, 16.651], [-0.184, 2.421, 16.722], [0.134, 5.078, 16.714], [-2.905, 2.785, 16.777], [-4.862, 8.562, 16.778], [-5.546, 3.175, 16.853], [-2.219, 8.181, 16.865], [-1.767, 1.211, 18.455], [1.712, 6.29, 18.428], [1.313, 3.547, 18.542], [-6.805, 4.726, 18.512], [-0.564, 9.299, 18.468], [-0.968, 6.628, 18.474], [-1.356, 3.941, 18.568], [-3.349, 9.797, 18.46], [-3.73, 7.016, 18.548], [-4.059, 4.327, 18.575], [-0.224, 2.375, 20.209], [3.245, 7.428, 20.183], [-4.876, 8.61, 20.17], [-5.261, 5.866, 20.187], [-2.911, 2.742, 20.187], [0.566, 7.787, 20.175], [0.184, 5.115, 20.204], [-5.635, 3.141, 20.169], [-2.154, 8.198, 20.154], [-2.522, 5.495, 20.196], [-0.188, 2.412, 22.704], [3.27, 7.399, 22.688], [-4.862, 8.553, 22.683], [-5.203, 5.906, 22.682], [-2.919, 2.785, 22.69], [0.54, 7.776, 22.688], [0.181, 5.093, 22.703], [-5.628, 3.158, 22.67], [-2.178, 8.151, 22.67], [-2.515, 5.502, 22.698], [-1.761, 1.225, 24.304], [1.711, 6.248, 24.385], [1.388, 3.532, 24.456], [-6.74, 4.729, 24.282], [-0.649, 9.33, 24.282], [-1.033, 6.659, 24.454], [-1.358, 3.944, 24.389], [-3.326, 9.698, 24.326], [-3.691, 7.03, 24.493], [-4.062, 4.362, 24.327]]}, "structure_relaxed_in_r2scan": {"lattice_angstrom": [[3.869, 7.738, 0.0], [-7.738, 3.869, 0.0], [0.167, 1.17, 40.068]], "species": ["Ga", "Ga", "Ga", "Ga", "Ga", "Ga", "Ga", "Ga", "Ga", "Ga", "Ga", "Ga", "Ga", "Ga", "Ga", "P", "P", "P", "P", "P", "Al", "Al", "Al", "Al", "Al", "P", "P", "P", "P", "P", "Al", "Al", "Al", "Al", "Al", "P", "P", "P", "P", "P", "Al", "Al", "Al", "Al", "Al", "P", "P", "P", "P", "P", "Al", "Al", "Al", "Al", "Al", "P", "P", "P", "P", "P", "Al", "Al", "Al", "Al", "Al", "P", "P", "P", "P", "P", "Al", "Al", "Al", "Al", "Al", "P", "P", "P", "P", "P", "Al", "Al", "Al", "Al", "Al", "P", "P", "P", "P", "P", "Al", "Al", "Al", "Al", "Al", "P", "P", "P", "P", "P", "Ga", "Ga", "Ga", "Ga", "Ga", "Ga", "Ga", "Ga", "Ga", "Ga", "Ga", "Ga", "Ga", "Ga", "Ga", "Ga", "Ga", "Ga", "Ga", "Ga", "Cu", "Cu", "Cu", "Cu", "Cu", "Cu", "Cu", "Cu", "Cu", "Cu", "Ga", "Ga", "Ga", "Ga", "Ga", "Ga", "Ga", "Ga", "Ga", "Ga", "Ga", "Ga", "Ga", "Ga", "Ga", "Ga", "Ga", "Ga", "Ga", "Ga", "Cu", "Cu", "Cu", "Cu", "Cu", "Cu", "Cu", "Cu", "Cu", "Cu"], "cartesian_positions_angstrom": [[0.01, 3.908, -13.925], [-0.388, 1.123, -13.907], [0.391, 6.695, -13.894], [0.757, 9.318, -13.981], [-4.597, 10.12, -13.967], [-1.922, 9.711, -13.903], [-5.081, 7.438, -13.805], [-2.646, 4.245, -13.796], [-2.283, 7.088, -13.714], [-5.449, 4.579, -13.72], [-3.791, 7.661, -11.642], [-3.946, 3.922, -11.652], [0.666, 7.708, -11.517], [3.175, 7.738, -11.532], [-0.001, 3.87, -11.499], [-3.886, 1.95, -10.332], [-3.862, 9.641, -10.33], [0.006, 5.808, -10.213], [-0.01, 1.913, -10.238], [-3.871, 5.793, -10.209], [-1.938, 9.669, -8.945], [1.971, 5.748, -8.89], [-1.97, 1.981, -8.901], [-5.812, 5.793, -8.862], [-1.935, 5.806, -8.854], [1.935, 7.737, -7.571], [-5.812, 3.843, -7.536], [-1.931, 7.759, -7.533], [-5.801, 7.718, -7.496], [-1.94, 3.877, -7.497], [0.012, 7.738, -6.169], [-3.883, 3.869, -6.152], [-3.859, 7.737, -6.15], [-0.013, 0.0, -6.168], [-0.001, 3.868, -6.143], [0.0, 9.673, -4.788], [-3.869, 5.804, -4.788], [-3.869, 9.673, -4.788], [0.0, 1.935, -4.788], [0.0, 5.804, -4.788], [1.935, 5.804, -3.42], [-1.935, 1.935, -3.42], [-1.935, 5.804, -3.42], [-1.935, 9.673, -3.42], [-5.804, 5.804, -3.42], [1.935, 7.738, -2.052], [-1.935, 3.869, -2.052], [-1.935, 7.738, -2.052], [-5.804, 3.869, -2.052], [1.935, 3.869, -2.052], [-3.869, 7.738, -0.684], [0.0, 0.0, -0.684], [0.0, 3.869, -0.684], [0.0, 7.738, -0.684], [-3.869, 3.869, -0.684], [-3.869, 9.673, 0.684], [0.0, 1.935, 0.684], [0.0, 5.804, 0.684], [-3.869, 1.935, 0.684], [-3.869, 5.804, 0.684], [-1.935, 5.804, 2.052], [-1.935, 9.673, 2.052], [-5.804, 5.804, 2.052], [1.935, 5.804, 2.052], [-1.935, 1.935, 2.052], [-1.935, 7.738, 3.42], [-5.804, 3.869, 3.42], [1.935, 3.869, 3.42], [1.935, 7.738, 3.42], [-1.935, 3.869, 3.42], [0.0, 3.869, 4.788], [0.0, 7.738, 4.788], [-3.869, 3.869, 4.788], [-3.869, 7.738, 4.788], [0.0, 0.0, 4.788], [0.005, 5.804, 6.154], [-3.878, 1.933, 6.154], [-3.868, 5.804, 6.15], [-3.865, 9.676, 6.154], [-0.005, 1.936, 6.154], [-5.804, 5.799, 7.512], [-1.932, 5.816, 7.513], [-1.944, 1.941, 7.516], [1.941, 5.803, 7.521], [-1.938, 9.677, 7.53], [-5.784, 7.728, 8.874], [-1.957, 3.885, 8.87], [1.932, 7.744, 8.878], [-5.8, 3.876, 8.895], [-1.941, 7.741, 8.894], [-0.004, 3.871, 10.191], [-3.877, 11.601, 10.244], [0.002, 7.772, 10.244], [-3.867, 7.705, 10.275], [-3.871, 3.916, 10.272], [-0.006, 5.8, 11.538], [-0.011, 1.955, 11.561], [-3.878, 9.652, 11.602], [-3.854, 1.985, 11.613], [-3.874, 5.809, 11.728], [1.895, 5.794, 12.92], [-1.903, 1.96, 12.974], [-1.933, 9.692, 12.952], [-1.855, 5.79, 13.015], [-5.89, 5.848, 13.024], [1.891, 7.719, 14.488], [-1.619, 7.783, 14.527], [-6.166, 3.87, 14.581], [1.592, 3.956, 14.672], [-1.582, 3.857, 14.729], [-5.214, 5.863, 16.638], [0.489, 7.797, 16.609], [-2.577, 5.46, 16.724], [3.372, 7.439, 16.599], [-0.178, 2.398, 16.79], [0.145, 5.064, 16.76], [-2.895, 2.783, 16.743], [-4.862, 8.557, 16.764], [-5.533, 3.168, 16.864], [-2.215, 8.169, 16.855], [-1.764, 1.2, 18.489], [1.731, 6.29, 18.447], [1.337, 3.542, 18.576], [-6.79, 4.689, 18.546], [-0.569, 9.289, 18.506], [-0.974, 6.65, 18.504], [-1.346, 3.921, 18.597], [-3.335, 9.792, 18.485], [-3.728, 7.032, 18.564], [-4.037, 4.301, 18.598], [-0.187, 2.36, 20.225], [3.27, 7.419, 20.214], [-4.879, 8.626, 20.208], [-5.232, 5.857, 20.224], [-2.884, 2.728, 20.229], [0.565, 7.786, 20.208], [0.181, 5.112, 20.218], [-5.593, 3.131, 20.212], [-2.18, 8.204, 20.208], [-2.522, 5.492, 20.222], [-0.204, 2.402, 22.734], [3.268, 7.365, 22.72], [-4.852, 8.515, 22.722], [-5.232, 5.9, 22.732], [-2.926, 2.801, 22.735], [0.555, 7.774, 22.714], [0.172, 5.085, 22.71], [-5.638, 3.152, 22.731], [-2.157, 8.13, 22.718], [-2.534, 5.509, 22.734], [-1.766, 1.208, 24.345], [1.694, 6.213, 24.404], [1.369, 3.531, 24.484], [-6.762, 4.719, 24.333], [-0.643, 9.313, 24.34], [-1.007, 6.634, 24.49], [-1.34, 3.96, 24.4], [-3.321, 9.661, 24.39], [-3.691, 7.01, 24.564], [-4.068, 4.368, 24.375]]}}, {"contact_face": "(100)", "contact_strains_percent": [-2.8, -4.8], "area_angstrom2": 59.9, "formula": "Al32Cu16Ga36P36", "electron_barrier_eV": 0.72, "hole_barrier_eV": 1.54, "interface_energy_J_per_m2": 0.84, "rough_electron_barriers_at_the_semiconductors_upper_and_lower_faces_from_the_field_in_its_middle_eV": [0.84, 0.61], "k_mesh": [4, 4, 1], "largest_force_eV_per_angstrom": 0.093, "relaxation_settled": true, "thickest_mixed_layer_angstrom": 0.0, "contact_atoms": 52, "contact_atoms_over_3.6_angstrom_from_the_semiconductors": 40, "structure_from_the_learned_potential": {"lattice_angstrom": [[7.738, 0.0, 0.0], [0.0, 7.738, 0.0], [1.892, -1.876, 37.141]], "species": ["Ga", "Ga", "Ga", "Ga", "Ga", "Ga", "Ga", "Ga", "Cu", "Cu", "Cu", "Ga", "Ga", "Cu", "Ga", "Ga", "Ga", "Ga", "P", "P", "P", "P", "Al", "Al", "Al", "Al", "P", "P", "P", "P", "Al", "Al", "Al", "Al", "P", "P", "P", "P", "Al", "Al", "Al", "Al", "P", "P", "P", "P", "Al", "Al", "Al", "Al", "P", "P", "P", "P", "Al", "Al", "Al", "Al", "P", "P", "P", "P", "Al", "Al", "Al", "Al", "P", "P", "P", "P", "Al", "Al", "Al", "Al", "P", "P", "P", "P", "Al", "Al", "Al", "Al", "P", "P", "P", "P", "Ga", "Ga", "Ga", "Ga", "Ga", "Ga", "Cu", "Cu", "Cu", "Cu", "Ga", "Ga", "Ga", "Ga", "Ga", "Ga", "Ga", "Ga", "Cu", "Cu", "Cu", "Cu", "Ga", "Ga", "Ga", "Ga", "Ga", "Ga", "Ga", "Ga", "Cu", "Cu", "Cu", "Cu"], "cartesian_positions_angstrom": [[5.666, 1.762, -15.054], [2.11, 1.956, -15.08], [0.132, 4.043, -15.046], [7.691, 7.491, -15.085], [3.903, 7.759, -14.716], [5.823, 5.87, -14.574], [3.78, 3.774, -14.633], [1.914, 5.727, -14.559], [0.017, 1.885, -13.605], [5.926, 3.668, -13.452], [1.837, 0.156, -13.363], [5.895, 0.172, -12.944], [1.832, 3.511, -12.896], [1.888, 5.852, -11.951], [3.654, 0.065, -11.743], [4.256, 3.814, -11.74], [0.252, 0.126, -11.554], [7.312, 3.8, -11.555], [3.863, 5.786, -10.391], [0.005, 5.809, -10.291], [3.865, 1.947, -10.296], [0.008, 1.965, -10.115], [5.774, 5.831, -8.924], [1.96, 5.768, -8.91], [5.763, 1.901, -8.862], [1.98, 1.981, -8.855], [5.791, 3.883, -7.56], [1.947, 7.73, -7.564], [5.786, 7.718, -7.512], [1.952, 3.888, -7.494], [3.885, 3.878, -6.139], [3.854, -0.008, -6.144], [-0.011, 3.874, -6.156], [0.012, -0.004, -6.162], [3.869, 5.804, -4.788], [3.869, 1.935, -4.788], [0.0, 5.804, -4.788], [0.0, 1.935, -4.788], [5.804, 1.935, -3.42], [5.804, 5.804, -3.42], [1.935, 1.935, -3.42], [1.935, 5.804, -3.42], [5.804, 3.869, -2.052], [5.804, 0.0, -2.052], [1.935, 3.869, -2.052], [1.935, 0.0, -2.052], [0.0, 0.0, -0.684], [0.0, 3.869, -0.684], [3.869, 0.0, -0.684], [3.869, 3.869, -0.684], [0.0, 1.935, 0.684], [0.0, 5.804, 0.684], [3.869, 1.935, 0.684], [3.869, 5.804, 0.684], [1.935, 5.804, 2.052], [1.935, 1.935, 2.052], [5.804, 5.804, 2.052], [5.804, 1.935, 2.052], [1.935, 0.0, 3.42], [1.935, 3.869, 3.42], [5.804, 0.0, 3.42], [5.804, 3.869, 3.42], [3.869, 3.869, 4.788], [3.869, 0.0, 4.788], [7.738, 3.869, 4.788], [7.738, 0.0, 4.788], [3.868, 5.804, 6.177], [3.868, 1.934, 6.158], [7.739, 5.804, 6.168], [7.74, 1.934, 6.142], [1.924, 1.913, 7.511], [5.815, 1.953, 7.505], [1.929, 5.817, 7.547], [5.809, 5.792, 7.543], [1.909, 3.842, 8.871], [5.827, 0.026, 8.868], [1.922, 0.017, 8.947], [5.816, 3.85, 8.935], [3.923, 0.068, 10.233], [3.822, 3.804, 10.226], [0.035, 3.825, 10.301], [7.694, 0.04, 10.304], [3.878, 5.801, 11.467], [-0.004, 5.8, 11.624], [3.871, 1.939, 11.703], [7.729, 1.934, 11.753], [2.027, 6.235, 12.844], [5.713, 5.35, 12.867], [5.784, 2.295, 13.106], [1.943, 1.594, 13.092], [5.608, 7.606, 14.224], [2.107, 3.997, 14.22], [-0.004, 5.828, 14.465], [5.741, 4.041, 14.817], [1.979, 7.574, 14.766], [3.844, 5.815, 14.966], [5.761, 1.848, 15.939], [1.943, 1.964, 15.967], [7.647, 0.004, 16.138], [0.139, 3.88, 16.089], [3.736, 3.713, 16.367], [3.904, 0.172, 16.39], [1.768, 5.746, 16.528], [5.934, 5.942, 16.499], [1.831, 7.861, 17.893], [7.729, 1.95, 17.641], [3.858, 5.816, 17.9], [5.884, 3.74, 17.576], [4.006, 0.185, 19.244], [1.925, 2.166, 19.332], [5.984, 5.832, 19.255], [0.008, 3.941, 19.291], [5.727, 1.897, 19.288], [3.823, 3.657, 19.168], [7.507, 7.725, 19.311], [1.736, 5.65, 19.277], [1.912, 7.765, 20.654], [7.603, 2.066, 20.952], [3.911, 5.693, 20.628], [5.736, 3.873, 20.934]]}, "structure_relaxed_in_r2scan": {"lattice_angstrom": [[7.738, 0.0, 0.0], [0.0, 7.738, 0.0], [1.875, -1.835, 37.243]], "species": ["Ga", "Ga", "Ga", "Ga", "Ga", "Ga", "Ga", "Ga", "Cu", "Cu", "Cu", "Ga", "Ga", "Cu", "Ga", "Ga", "Ga", "Ga", "P", "P", "P", "P", "Al", "Al", "Al", "Al", "P", "P", "P", "P", "Al", "Al", "Al", "Al", "P", "P", "P", "P", "Al", "Al", "Al", "Al", "P", "P", "P", "P", "Al", "Al", "Al", "Al", "P", "P", "P", "P", "Al", "Al", "Al", "Al", "P", "P", "P", "P", "Al", "Al", "Al", "Al", "P", "P", "P", "P", "Al", "Al", "Al", "Al", "P", "P", "P", "P", "Al", "Al", "Al", "Al", "P", "P", "P", "P", "Ga", "Ga", "Ga", "Ga", "Ga", "Ga", "Cu", "Cu", "Cu", "Cu", "Ga", "Ga", "Ga", "Ga", "Ga", "Ga", "Ga", "Ga", "Cu", "Cu", "Cu", "Cu", "Ga", "Ga", "Ga", "Ga", "Ga", "Ga", "Ga", "Ga", "Cu", "Cu", "Cu", "Cu"], "cartesian_positions_angstrom": [[5.691, 1.763, -15.094], [2.096, 1.893, -15.107], [0.126, 4.003, -15.099], [7.737, 7.501, -15.126], [3.894, 7.752, -14.806], [5.861, 5.856, -14.627], [3.794, 3.739, -14.686], [1.905, 5.726, -14.574], [0.01, 1.857, -13.61], [5.933, 3.659, -13.475], [1.849, 0.148, -13.344], [5.884, 0.199, -13.041], [1.827, 3.487, -13.002], [1.839, 5.813, -11.974], [3.699, 0.055, -11.757], [4.227, 3.826, -11.795], [0.169, 0.122, -11.562], [7.39, 3.803, -11.607], [3.858, 5.78, -10.394], [-0.002, 5.803, -10.283], [3.861, 1.956, -10.302], [0.001, 1.973, -10.114], [5.763, 5.82, -8.926], [1.958, 5.771, -8.911], [5.756, 1.908, -8.866], [1.978, 1.984, -8.865], [5.787, 3.882, -7.543], [1.95, 7.733, -7.557], [5.787, 7.716, -7.514], [1.948, 3.889, -7.489], [3.882, 3.878, -6.143], [3.856, -0.008, -6.151], [-0.014, 3.875, -6.161], [0.012, -0.005, -6.171], [3.869, 5.804, -4.788], [3.869, 1.935, -4.788], [0.0, 5.804, -4.788], [0.0, 1.935, -4.788], [5.804, 1.935, -3.42], [5.804, 5.804, -3.42], [1.935, 1.935, -3.42], [1.935, 5.804, -3.42], [5.804, 3.869, -2.052], [5.804, 0.0, -2.052], [1.935, 3.869, -2.052], [1.935, 0.0, -2.052], [0.0, 0.0, -0.684], [0.0, 3.869, -0.684], [3.869, 0.0, -0.684], [3.869, 3.869, -0.684], [0.0, 1.935, 0.684], [0.0, 5.804, 0.684], [3.869, 1.935, 0.684], [3.869, 5.804, 0.684], [1.935, 5.804, 2.052], [1.935, 1.935, 2.052], [5.804, 5.804, 2.052], [5.804, 1.935, 2.052], [1.935, 0.0, 3.42], [1.935, 3.869, 3.42], [5.804, 0.0, 3.42], [5.804, 3.869, 3.42], [3.869, 3.869, 4.788], [3.869, 0.0, 4.788], [7.738, 3.869, 4.788], [7.738, 0.0, 4.788], [3.867, 5.804, 6.168], [3.868, 1.934, 6.144], [7.741, 5.804, 6.164], [7.741, 1.933, 6.135], [1.929, 1.913, 7.506], [5.81, 1.946, 7.496], [1.932, 5.819, 7.55], [5.807, 5.787, 7.54], [1.919, 3.839, 8.859], [5.82, 0.024, 8.852], [1.928, 0.024, 8.928], [5.814, 3.838, 8.903], [3.92, 0.059, 10.239], [3.836, 3.795, 10.222], [0.028, 3.811, 10.272], [7.696, 0.047, 10.282], [3.887, 5.787, 11.463], [-0.012, 5.792, 11.544], [3.884, 1.937, 11.71], [7.723, 1.934, 11.74], [1.99, 6.142, 12.823], [5.75, 5.484, 12.889], [5.799, 2.268, 13.151], [1.938, 1.594, 13.092], [5.589, 7.603, 14.325], [2.128, 3.995, 14.287], [0.007, 5.809, 14.582], [5.765, 4.056, 14.811], [1.962, 7.557, 14.714], [3.848, 5.81, 14.954], [5.748, 1.858, 15.958], [1.949, 1.934, 15.981], [7.669, -0.003, 16.174], [0.146, 3.881, 16.138], [3.755, 3.731, 16.354], [3.857, 0.157, 16.375], [1.773, 5.792, 16.55], [5.935, 5.92, 16.533], [1.83, 7.859, 17.986], [7.729, 1.937, 17.635], [3.845, 5.84, 17.901], [5.883, 3.721, 17.603], [4.017, 0.19, 19.272], [1.919, 2.167, 19.368], [5.971, 5.823, 19.29], [-0.005, 3.937, 19.323], [5.733, 1.922, 19.331], [3.825, 3.672, 19.158], [7.501, 7.737, 19.37], [1.734, 5.658, 19.33], [1.92, 7.774, 20.705], [7.586, 2.101, 21.001], [3.908, 5.69, 20.624], [5.72, 3.889, 21.031]]}}], "notes_on_the_results": {"notes": ["in cells 1, 2, 3 and 4 the two interfaces together are rich in the semiconductor's anions, as the search could choose among a face's endings and add atoms; a real contact with fewer to draw on could have another barrier", "the search could add or remove atoms at the chemical potentials given, as if from a reservoir, and the interface energy includes what that gained; had the two crystals been their only source, with pure elements left over, the same cells would give 1.23 J/m², or less if those elements reacted in turn"]}, "run_times": ["structure search with the learned potential PET-MAD, 4 runs (120 to 160 atoms): 608 to 1,426 s each on 16 vCPUs (AMD EPYC).", "r²SCAN relaxation in our DFT code, 4 runs (120 to 160 atoms): 70 to 203 s each on 16 vCPUs (AMD EPYC, Intel Xeon).", "r²SCAN single point in our DFT code (149 atoms): 1,674 s on 16 vCPUs (Intel Xeon).", "r²SCAN single point in our DFT code, 3 runs (120 to 160 atoms): 95 to 265 s each on 16 vCPUs (AMD EPYC, Intel Xeon)."]}